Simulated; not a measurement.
{"subject": "A step of wet etching: the Si–Si bond of SiH(SiH₃)₂–SiH₃, attacked in water by OH⁻, with 4 further water molecules", "context": "The cluster is a free molecule that stands for one site of silicon, with no lattice to hold it. The etchant is met in TMAH, KOH and ammonia baths. Clusters and etchants are crossed systematically, so this needn't be a workable etch, and one step's rate isn't a film's etch rate.", "cluster_smiles": "[SiH3][SiH:1]([SiH3])[SiH3:2]", "etchant_smiles": "[OH-:3]", "numbered_atoms": "1 is the centre, 2 leaves it, and 3 or an atom like it attacks. Protons on N, O, S and halogens are free to move, so the names are of the starting forms.", "total_charge": -1, "method": {"search": "A learned potential (OrbMol-v2), with a correction for the solvent that we fitted to DFT, searched at random for the complexes, intermediates and saddles, with protons passing directly or by way of the other molecules. It kept only paths on which the named etchant breaks the named bond, though a water may bind the centre too, and which leave the cluster's other bonds whole. So an attack by another of the molecules, on another bond or on a capping group may be faster. Most of that search ran on a quicker network that we taught to copy the potential, which then refined the lowest. All structures are closed shells, so no path by way of radicals, or of the solid's own electrons and holes, was searched.", "structures_and_vibrations": "B3LYP-D4 in PySCF, in a C-PCM continuum of water with SMD's radii (but at least 2 Å for metals), then converged the lowest candidates, followed each saddle downhill to both its ends by relaxations in short steps, and gave the vibrations, by differences of its forces. Its basis is def2-SVP on H to F, and def2-TZVP on heavier atoms without the main groups' f functions, with diffuse functions on N, chalcogens and halogens. Every structure, vibration and energy here is from DFT or beyond. ", "energies": "Final energies are single points by PySCF, in the def2-TZVPD basis with density fitting, in SMD's continuum of water at 25 °C, with SMD18's radii for Br and I and at least 2 Å for each metal. Elements past Kr have def2's scalar-relativistic core potentials, and there is no other relativity, no spin–orbit coupling and no counterpoise correction. The second continuum is C-PCM, with 1.2 times the van der Waals radii (1.32 Å for H, and at least 2.4 Å for metals) and no surface tensions. The values in a vacuum are on the same structures. There most ions with two or more negative charges don't bind their last electrons, which only the basis holds in. CCSD(T) is a composite estimate of its basis limit in a vacuum, with ωB97M-V's solvation energy added: Hartree–Fock in quadruple zeta, MP2's correlation extrapolated from triple and quadruple zeta (both by PySCF), and Psi4's DLPNO-CCSD(T) less its local MP2 in triple zeta, with its normal cut-offs, but for a tight one on pairs and looser ones on triples. The bases are jun-cc-pV(n+d)Z for H, B to F and Al to Cl, cc-pwCVnZ for the d block, and aug-cc-pwCVnZ less its highest diffuse shell for the heavier p block, with core potentials from Cu on. The d block's outer cores and the heavier p block's d shells are correlated, and other cores are frozen. On 14 small reactions of ours, the local approximation was 0.014 eV (0.6% of their mean size) from canonical CCSD(T) on average, and at most 0.04 eV (3%), and bound every complex a little too weakly.", "charges_and_bond_orders": "Charges, Wiberg's bond orders (both in intrinsic atomic orbitals) and frontier levels are ωB97M-V's in SMD. Atoms are numbered by their lines in that point's own structure, and angles are in degrees.", "free_energies": "A free energy adds to each method's energy the zero-point and thermal terms of a rigid rotor and harmonic oscillator, with Grimme's free-rotor entropy for soft modes, at 1 mol/L. Each state is the lowest arrangement that was found for it, with no symmetry number or entropy of conformers, so values are for one bond. Changes of conformer and of hydrogen bonds, the moves of protons away from an intermediate's centre or within the reactants' and products' complexes, and a metal's uptake of water are all taken to be fast.", "barriers_and_rates": "The barrier is the largest rise in free energy along the path, from the separate reactants, their complex, or any intermediate that is reached before that rise's top. B3LYP-D4, with estimated thermal terms, judges which minima off the path are so reached. But where such a minimum seemed deep enough to raise the barrier, and its way in lay within about 30 kJ/mol of that top, ωB97M-V at 25 °C settles it for all methods. Every method's barrier is along the path that is lowest by ωB97M-V, which needn't be its own lowest. Rates are Eyring's, with no tunnelling or recrossing. The continuum is that of pure water at 25 °C at every temperature, which is a rough stand-in for a hot or concentrated bath, and its own entropy is counted in the energy. Bringing molecules together costs a gas's entropy here, so a barrier from the separate reactants probably grows too fast with temperature, by roughly 15 kJ/mol in 100 K, and these rates give no reliable activation energy."}, "known_errors": "These calculations missed their check against measurements, in every method. On 31 measured rates of molecules in water, ωB97M-V's barriers are 13 kJ/mol (17%) off on average, which is over a hundredfold in rate. It orders 49 of 53 clearly different pairs of molecules' rates rightly, but its differences are about as far off as the measured ones are large. Against 19 etch rates of Si, Ge and their compounds, each taken as one site's barrier, it's 27 kJ/mol (30%) off, and orders only 16 of 21 clear pairs rightly, so it doesn't predict selectivities. Its 22 activation energies are 30 kJ/mol (51%) too low on average. No molecule tested an oxidation, fluoride's attack on Si, or any bond of Si or Ge but Si–O, and nothing tested HfO₂, ZrO₂, a low-k film or any III–V compound but AlN. For Si–Si and Si–H bonds, ωB97M-V's barriers are 4 kJ/mol (5%) off on average against five etch rates of silicon, in baths with no oxidant. Water's own path also runs in such a bath, so a barrier above water's doesn't mean that this etchant slows the step. In our own tests, three new searches in place of the one, with an earlier and less thorough way of following them up, moved 102 barriers by 4 kJ/mol (6%) on average, 13 of them by over 10, and by at most 26. Converging and vibrating the structures again in a triple-zeta basis on every atom moved 21 smaller cases' barriers by 1.2 kJ/mol (1.4%) on average, and by at most 4. The forces leave out the grid's response. Adding it, on a finer grid, moved 34 structures' free energies by 0.3 kJ/mol on average (0.4% of a typical barrier), and by at most 3.", "separate_reactants": {"about": "The zero of every level is the cluster alone at 1 mol/L, and the etchant together with its waters at 1 mol/L, each in the continuum. The etchant's waters are arranged as in a further search, for forms with fewer hydrogen bonds, whose softer vibrations lower the free energy. ", "cluster": {"centre": "Si2", "centre's_charge": -0.0, "centre's_neighbours": [{"atoms": "Si2–Si4", "group": "SiH₃, which leaves", "length_ang": 2.346, "bond_order": 1.0, "charge": 0.41}, {"atoms": "Si2–Si1", "group": "SiH₃", "length_ang": 2.346, "bond_order": 1.0, "charge": 0.41, "angle_from_the_leaving_atom": 110}, {"atoms": "Si2–Si3", "group": "SiH₃", "length_ang": 2.346, "bond_order": 1.0, "charge": 0.41, "angle_from_the_leaving_atom": 110}, {"atoms": "Si2–H8", "group": "H", "length_ang": 1.491, "bond_order": 0.96, "charge": -0.09, "angle_from_the_leaving_atom": 109}], "highest_filled_eV": -9.767, "lowest_empty_eV": 1.078}, "etchant_with_its_waters": {"molecules": "OH⁻ + 4 H₂O", "highest_filled_eV": -9.997}}, "mechanism": "associative: the centre takes a new group, and the bond breaks afterwards", "lowest_path_found": [{"point": "the reactants' complex", "molecules": "Si₄H₁₀ + OH⁻ + 4 H₂O", "free_energy_at_25_C_kJ_per_mol": {"ωB97M-V": 35.3, "PBE0-D3(BJ)": 34.0, "r²SCAN-D4": 33.7, "LC-ωPBE-D3(BJ)": 36.2, "CCSD(T)": 40.1, "ωB97M-V in C-PCM": 39.7}, "energy_without_thermal_terms_by_ωB97M-V_kJ_per_mol": -24.8, "centre": "Si2", "centre's_charge": -0.0, "centre's_neighbours": [{"atoms": "Si2–Si4", "group": "SiH₃, which leaves", "length_ang": 2.345, "bond_order": 1.0, "charge": 0.41}, {"atoms": "Si2–Si1", "group": "SiH₃", "length_ang": 2.345, "bond_order": 1.0, "charge": 0.41, "angle_from_the_leaving_atom": 109}, {"atoms": "Si2–Si3", "group": "SiH₃", "length_ang": 2.345, "bond_order": 1.0, "charge": 0.41, "angle_from_the_leaving_atom": 109}, {"atoms": "Si2–H13", "group": "H", "length_ang": 1.485, "bond_order": 0.96, "charge": -0.09, "angle_from_the_leaving_atom": 110}]}, {"point": "saddle 1", "what": "Between the two ends of its descents, Si2–O5 forms.", "unstable_mode_per_cm": "81i", "that_mode_mostly_changes": ["Si2–O5"], "free_energy_at_25_C_kJ_per_mol": {"ωB97M-V": 52.3, "PBE0-D3(BJ)": 55.1, "r²SCAN-D4": 55.3, "LC-ωPBE-D3(BJ)": 60.0, "CCSD(T)": 63.4, "ωB97M-V in C-PCM": 45.1}, "energy_without_thermal_terms_by_ωB97M-V_kJ_per_mol": -16.7, "centre": "Si2", "centre's_charge": 0.17, "centre's_neighbours": [{"atoms": "Si2–Si4", "group": "SiH₃, which leaves", "length_ang": 2.343, "bond_order": 0.98, "charge": 0.39}, {"atoms": "Si2–Si1", "group": "SiH₃", "length_ang": 2.344, "bond_order": 0.97, "charge": 0.39, "angle_from_the_leaving_atom": 119}, {"atoms": "Si2–Si3", "group": "SiH₃", "length_ang": 2.341, "bond_order": 0.98, "charge": 0.38, "angle_from_the_leaving_atom": 119}, {"atoms": "Si2–O5", "group": "OH", "length_ang": 2.126, "bond_order": 0.23, "charge": -0.89, "hydrogen_bonds_accepted": 2, "angle_from_the_leaving_atom": 86}, {"atoms": "Si2–H13", "group": "H", "length_ang": 1.56, "bond_order": 0.78, "charge": -0.26, "angle_from_the_leaving_atom": 95}]}, {"point": "intermediate 1", "what": "an adduct", "molecules": "Si₄H₁₁O⁻ + 4 H₂O", "free_energy_at_25_C_kJ_per_mol": {"ωB97M-V": 44.2, "PBE0-D3(BJ)": 46.2, "r²SCAN-D4": 48.0, "LC-ωPBE-D3(BJ)": 52.5, "CCSD(T)": 54.3, "ωB97M-V in C-PCM": 36.7}, "energy_without_thermal_terms_by_ωB97M-V_kJ_per_mol": -25.4, "centre": "Si2", "centre's_charge": 0.26, "centre's_neighbours": [{"atoms": "Si2–Si4", "group": "SiH₃, which leaves", "length_ang": 2.343, "bond_order": 0.96, "charge": 0.36}, {"atoms": "Si2–Si1", "group": "SiH₃", "length_ang": 2.342, "bond_order": 0.96, "charge": 0.36, "angle_from_the_leaving_atom": 119}, {"atoms": "Si2–Si3", "group": "SiH₃", "length_ang": 2.344, "bond_order": 0.96, "charge": 0.36, "angle_from_the_leaving_atom": 118}, {"atoms": "Si2–O5", "group": "OH", "length_ang": 1.902, "bond_order": 0.35, "charge": -0.88, "hydrogen_bonds_accepted": 2, "angle_from_the_leaving_atom": 96}, {"atoms": "Si2–H13", "group": "H", "length_ang": 1.613, "bond_order": 0.68, "charge": -0.29, "angle_from_the_leaving_atom": 85}]}, {"point": "saddle 2", "what": "Between the two ends of its descents, Si2–Si4 breaks.", "unstable_mode_per_cm": "72i", "that_mode_mostly_changes": ["Si2–Si4"], "free_energy_at_25_C_kJ_per_mol": {"ωB97M-V": 63.6, "PBE0-D3(BJ)": 67.0, "r²SCAN-D4": 70.4, "LC-ωPBE-D3(BJ)": 82.3, "CCSD(T)": 74.4, "ωB97M-V in C-PCM": 55.5}, "energy_without_thermal_terms_by_ωB97M-V_kJ_per_mol": -0.7, "centre": "Si2", "centre's_charge": 0.55, "centre's_neighbours": [{"atoms": "Si2–Si4", "group": "SiH₃, which leaves", "length_ang": 2.996, "bond_order": 0.32, "charge": -0.14}, {"atoms": "Si2–Si1", "group": "SiH₃", "length_ang": 2.337, "bond_order": 0.97, "charge": 0.35, "angle_from_the_leaving_atom": 81}, {"atoms": "Si2–Si3", "group": "SiH₃", "length_ang": 2.334, "bond_order": 0.97, "charge": 0.34, "angle_from_the_leaving_atom": 79}, {"atoms": "Si2–O5", "group": "OH", "length_ang": 1.715, "bond_order": 0.65, "charge": -0.84, "hydrogen_bonds_accepted": 2, "angle_from_the_leaving_atom": 82}, {"atoms": "Si2–H13", "group": "H", "length_ang": 1.521, "bond_order": 0.79, "charge": -0.22, "angle_from_the_leaving_atom": 173}]}, {"point": "intermediate 2", "what": "an intermediate with the bond broken and a new group on the centre", "molecules": "Si₃H₈O + SiH₃⁻ + 4 H₂O", "free_energy_at_25_C_kJ_per_mol": {"ωB97M-V": 53.2, "PBE0-D3(BJ)": 58.3, "r²SCAN-D4": 56.9, "LC-ωPBE-D3(BJ)": 73.8, "CCSD(T)": 62.9, "ωB97M-V in C-PCM": 45.2}, "energy_without_thermal_terms_by_ωB97M-V_kJ_per_mol": -5.5, "centre": "Si2", "centre's_charge": 0.66, "centre's_neighbours": [{"atoms": "Si2–Si4", "group": "SiH₃, which leaves", "length_ang": 4.131, "bond_order": 0, "charge": -0.2}, {"atoms": "Si2–Si1", "group": "SiH₃", "length_ang": 2.349, "bond_order": 0.97, "charge": 0.36, "angle_from_the_leaving_atom": 134}, {"atoms": "Si2–Si3", "group": "SiH₃", "length_ang": 2.354, "bond_order": 0.97, "charge": 0.34, "angle_from_the_leaving_atom": 68}, {"atoms": "Si2–O5", "group": "OH", "length_ang": 1.67, "bond_order": 0.74, "charge": -0.88, "hydrogen_bonds_accepted": 2, "angle_from_the_leaving_atom": 45}, {"atoms": "Si2–H13", "group": "H", "length_ang": 1.492, "bond_order": 0.9, "charge": -0.16, "angle_from_the_leaving_atom": 115}]}, {"point": "saddle 3", "what": "Between the two ends of its descents, H20 moves from O5 to Si4.", "unstable_mode_per_cm": "812i", "that_mode_mostly_changes": ["O5–H20", "Si4–H20"], "free_energy_at_25_C_kJ_per_mol": {"ωB97M-V": 53.7, "PBE0-D3(BJ)": 55.6, "r²SCAN-D4": 49.9, "LC-ωPBE-D3(BJ)": 71.3, "CCSD(T)": 63.0, "ωB97M-V in C-PCM": 45.6}, "energy_without_thermal_terms_by_ωB97M-V_kJ_per_mol": 1.4, "centre": "Si2", "centre's_charge": 0.67, "centre's_neighbours": [{"atoms": "Si2–Si4", "group": "SiH₃, which leaves", "length_ang": 4.062, "bond_order": 0, "charge": -0.06}, {"atoms": "Si2–Si1", "group": "SiH₃", "length_ang": 2.351, "bond_order": 0.97, "charge": 0.34, "angle_from_the_leaving_atom": 132}, {"atoms": "Si2–Si3", "group": "SiH₃", "length_ang": 2.357, "bond_order": 0.96, "charge": 0.33, "angle_from_the_leaving_atom": 69}, {"atoms": "Si2–O5", "group": "OH", "length_ang": 1.654, "bond_order": 0.79, "charge": -0.92, "hydrogen_bonds_accepted": 2, "angle_from_the_leaving_atom": 43}, {"atoms": "Si2–H13", "group": "H", "length_ang": 1.494, "bond_order": 0.9, "charge": -0.17, "angle_from_the_leaving_atom": 119}], "other_changing_bonds": [{"atoms": "Si4–H20", "length_ang": 1.908, "bond_order": 0.46}, {"atoms": "O5–H20", "length_ang": 1.166, "bond_order": 0.46}]}, {"point": "the products' complex", "molecules": "Si₃H₇O⁻ + SiH₄ + 4 H₂O", "free_energy_at_25_C_kJ_per_mol": {"ωB97M-V": -55.8, "PBE0-D3(BJ)": -36.9, "r²SCAN-D4": -48.6, "LC-ωPBE-D3(BJ)": -41.4, "CCSD(T)": -49.2, "ωB97M-V in C-PCM": -57.1}, "energy_without_thermal_terms_by_ωB97M-V_kJ_per_mol": -110.2, "centre": "Si2", "centre's_charge": 0.72, "centre's_neighbours": [{"atoms": "Si2–Si4", "group": "SiH₄, which leaves", "length_ang": 4.443, "bond_order": 0, "charge": 0.56}, {"atoms": "Si2–Si1", "group": "SiH₃", "length_ang": 2.363, "bond_order": 0.94, "charge": 0.31}, {"atoms": "Si2–Si3", "group": "SiH₃", "length_ang": 2.362, "bond_order": 0.94, "charge": 0.31}, {"atoms": "Si2–O5", "group": "O", "length_ang": 1.617, "bond_order": 0.89, "charge": -1.02, "hydrogen_bonds_accepted": 3}, {"atoms": "Si2–H13", "group": "H", "length_ang": 1.501, "bond_order": 0.88, "charge": -0.19}]}], "barrier": {"at_25_C_kJ_per_mol": {"ωB97M-V": 63.6, "PBE0-D3(BJ)": 67.0, "r²SCAN-D4": 70.4, "LC-ωPBE-D3(BJ)": 82.3, "CCSD(T)": 74.4, "ωB97M-V in C-PCM": 55.5}, "range_over_the_methods_kJ_per_mol": 26.8, "that_range_as_percent_of_ωB97M-V's_barrier": 42, "by_ωB97M-V_it_runs": "from the separate reactants to saddle 2", "its_parts_by_ωB97M-V_kJ_per_mol": {"energy_in_a_vacuum": -65.2, "the_continuum": 64.5, "zero_point_energy": 10.5, "thermal_enthalpy": -1.3, "minus_T_times_entropy": 55.0}, "the_same_rise_by_the_structures'_B3LYP-D4_kJ_per_mol": 83.0}, "rates": [{"celsius": 25, "barrier_by_ωB97M-V_kJ_per_mol": 63.6, "log10_of_the_rate_per_second_with_1_mol_per_L_of_etchant": {"ωB97M-V": 1.7, "PBE0-D3(BJ)": 1.1, "r²SCAN-D4": 0.5, "LC-ωPBE-D3(BJ)": -1.6, "CCSD(T)": -0.2, "ωB97M-V in C-PCM": 3.1}, "log10_of_the_dilute_rate_constant_from_the_separate_reactants_by_ωB97M-V_L_per_mol_s": 1.7}, {"celsius": 80, "barrier_by_ωB97M-V_kJ_per_mol": 73.5, "log10_of_the_rate_per_second_with_1_mol_per_L_of_etchant": {"ωB97M-V": 2.0, "PBE0-D3(BJ)": 1.5, "r²SCAN-D4": 1.0, "LC-ωPBE-D3(BJ)": -0.8, "CCSD(T)": 0.4, "ωB97M-V in C-PCM": 3.2}}], "net_reaction": {"about": "That bond's reaction with the neutral reagent, between separate molecules in the continuum with no explicit water, each at 1 mol/L but for water, which is pure. Against eight measured equilibria, ωB97M-V's net reactions are 28 kJ/mol (109%) too favourable for the four in which HF replaces a borate's OH, and 6 (47%) off on average for the rest.", "smiles": "O + [SiH3][SiH]([SiH3])[SiH3] >> O[SiH]([SiH3])[SiH3] + [SiH4]", "free_energy_at_25_C_kJ_per_mol": {"ωB97M-V": -60.4, "PBE0-D3(BJ)": -39.5, "r²SCAN-D4": -52.9, "LC-ωPBE-D3(BJ)": -45.9, "CCSD(T)": -53.1, "ωB97M-V in C-PCM": -64.4}, "energy_without_thermal_terms_by_ωB97M-V_kJ_per_mol": -42.9}, "starts_in_the_search": 8801, "series": ["Si–SiH₃, with H or SiH₃ on the centre, in which what changes is the number of SiH₃ groups on the centre", "SiH–SiH₃, with SiH₃ or GeH₃ on the centre, in which what changes is the number of GeH₃ groups on the centre", "MH with three M′H₃ groups, one of which leaves, in which what changes is the elements M and M′", "SiH–SiH₃, with SiH₃ or OSiH₃ on the centre, in which what changes is the number of OSiH₃ groups on the centre", "SiH(SiH₃)₂–SiH₃ with each etchant"], "structures_ang": {"the separate cluster": ["Si -0.854 -2.035 -0.219", "Si -0.554 0.232 0.304", "Si -0.176 1.452 -1.663", "Si 1.281 0.477 1.745", "H 0.366 -2.557 -0.890", "H -1.093 -2.835 1.012", "H -2.010 -2.222 -1.136", "H -1.780 0.748 0.977", "H 1.048 0.942 -2.337", "H 0.017 2.896 -1.365", "H -1.322 1.314 -2.602", "H 1.491 1.907 2.096", "H 1.077 -0.292 3.001", "H 2.510 -0.028 1.078"], "the reactants' complex": ["Si -0.457 3.005 -1.795", "Si -0.011 1.386 -0.157", "Si 2.309 1.075 -0.010", "Si -0.820 2.129 1.915", "O -2.331 -1.410 1.829", "O 0.536 -2.648 -0.346", "O 1.041 -1.561 -2.680", "O 0.403 -1.884 2.130", "O -2.038 -2.569 -0.709", "H 0.207 4.284 -1.430", "H -1.918 3.255 -1.917", "H 0.056 2.574 -3.123", "H -0.678 0.114 -0.533", "H 2.875 0.584 -1.295", "H 2.957 2.372 0.321", "H 2.651 0.097 1.058", "H -0.435 1.202 3.010", "H -2.301 2.256 1.897", "H -0.241 3.467 2.213", "H -1.375 -1.484 2.054", "H 0.510 -2.176 1.155", "H 0.863 -3.559 -0.374", "H -2.359 -1.779 0.917", "H 1.851 -1.039 -2.584", "H 1.020 -1.149 2.251", "H 0.885 -1.973 -1.766", "H -2.176 -1.942 -1.433", "H -1.023 -2.626 -0.598"], "saddle 1": ["Si -1.003 1.763 -2.528", "Si 0.871 0.883 -1.431", "Si 1.293 1.418 0.809", "Si 2.050 -0.881 -2.426", "O -0.468 -0.606 -0.717", "O -1.726 0.139 3.435", "O 0.610 -2.483 0.784", "O -2.382 0.323 0.817", "O -0.590 -2.435 3.289", "H -1.975 2.340 -1.553", "H -0.675 2.852 -3.495", "H -1.751 0.721 -3.291", "H 1.855 2.000 -1.898", "H 0.782 0.487 1.850", "H 0.731 2.766 1.122", "H 2.767 1.531 1.016", "H 3.037 -0.428 -3.450", "H 1.149 -1.860 -3.099", "H 2.823 -1.653 -1.409", "H -0.896 -1.085 -1.443", "H -1.953 0.259 2.475", "H -0.986 0.746 3.588", "H 0.215 -1.755 0.206", "H 1.552 -2.269 0.848", "H -2.550 1.227 0.512", "H -1.646 -0.026 0.215", "H -0.982 -1.537 3.368", "H -0.155 -2.438 2.404"], "intermediate 1": ["Si 1.168 1.420 0.906", "Si 0.701 0.729 -1.283", "Si -0.906 1.869 -2.552", "Si 2.231 -0.645 -2.406", "O -0.450 -0.667 -0.699", "O -1.929 -0.133 3.369", "O 0.752 -2.524 0.824", "O -2.536 0.183 0.737", "O -0.753 -2.686 3.171", "H 2.647 1.433 1.110", "H 0.717 2.832 1.087", "H 0.596 0.648 2.048", "H 1.684 1.934 -1.711", "H -2.248 1.228 -2.705", "H -0.397 2.113 -3.935", "H -1.158 3.219 -1.963", "H 2.438 -0.155 -3.802", "H 1.899 -2.098 -2.517", "H 3.568 -0.575 -1.743", "H -0.832 -1.168 -1.437", "H -2.148 0.031 2.416", "H -1.182 0.459 3.549", "H 0.320 -1.826 0.255", "H 1.643 -2.188 0.999", "H -2.688 1.104 0.479", "H -1.757 -0.120 0.187", "H -1.167 -1.799 3.265", "H -0.212 -2.619 2.351"], "saddle 2": ["Si 1.832 0.507 -2.564", "Si 0.930 -0.002 -0.470", "Si 2.571 -0.157 1.182", "Si 1.552 2.896 -0.035", "O -0.649 0.539 -0.073", "O -1.837 -0.801 2.093", "O -0.062 -2.916 1.960", "O -4.030 -1.712 0.626", "O -2.819 -0.433 -1.481", "H 3.223 1.016 -2.425", "H 1.888 -0.669 -3.488", "H 1.034 1.550 -3.268", "H 0.448 -1.437 -0.625", "H 3.733 0.717 0.857", "H 3.103 -1.542 1.377", "H 2.038 0.276 2.504", "H 0.602 4.008 -0.449", "H 2.805 3.359 -0.747", "H 1.875 3.358 1.374", "H -0.664 1.506 0.048", "H -2.664 -1.140 1.679", "H -1.429 -0.261 1.381", "H -0.709 -2.173 2.042", "H 0.262 -2.838 1.049", "H -4.866 -1.260 0.813", "H -3.675 -1.271 -0.187", "H -2.472 -1.043 -2.149", "H -2.020 -0.077 -1.023"], "intermediate 2": ["Si -3.171 0.382 -1.783", "Si -1.487 -1.140 -1.180", "Si -2.318 -2.658 0.415", "Si 1.037 -1.500 2.071", "O -0.182 -0.280 -0.592", "O 1.986 2.070 1.729", "O 2.000 0.496 -2.199", "O 3.750 1.677 -0.337", "O -0.285 2.346 0.169", "H -2.665 1.403 -2.741", "H -3.686 1.091 -0.581", "H -4.306 -0.338 -2.423", "H -1.084 -1.909 -2.393", "H -3.545 -3.288 -0.154", "H -2.706 -1.964 1.670", "H -1.364 -3.749 0.745", "H 0.131 -2.001 3.184", "H 2.027 -2.654 2.048", "H 1.873 -0.533 2.911", "H 0.253 -0.690 0.278", "H 1.153 2.208 1.213", "H 1.885 1.185 2.124", "H 2.618 0.922 -1.564", "H 1.237 0.217 -1.650", "H 3.152 1.854 0.432", "H 4.056 2.551 -0.622", "H -0.290 1.416 -0.163", "H -0.068 2.885 -0.607"], "saddle 3": ["Si -3.192 0.415 -1.686", "Si -1.463 -1.096 -1.180", "Si -2.283 -2.701 0.338", "Si 0.984 -1.433 2.045", "O -0.160 -0.282 -0.566", "O 1.980 2.172 1.700", "O 2.067 0.310 -2.123", "O 3.763 1.664 -0.325", "O -0.274 2.325 0.121", "H -2.740 1.474 -2.631", "H -3.679 1.087 -0.450", "H -4.344 -0.294 -2.308", "H -1.096 -1.815 -2.438", "H -3.464 -3.371 -0.280", "H -2.739 -2.071 1.606", "H -1.292 -3.760 0.674", "H 0.033 -1.924 3.115", "H 1.944 -2.601 1.974", "H 1.818 -0.464 2.870", "H 0.281 -0.727 0.417", "H 1.150 2.265 1.169", "H 1.889 1.311 2.146", "H 2.662 0.794 -1.509", "H 1.274 0.095 -1.583", "H 3.158 1.887 0.426", "H 4.061 2.520 -0.668", "H -0.265 1.379 -0.181", "H -0.071 2.841 -0.674"], "the products' complex": ["Si 0.862 3.622 0.279", "Si 0.663 1.383 -0.448", "Si -0.932 1.394 -2.191", "Si 0.122 -2.750 -1.988", "O 0.283 0.373 0.757", "O 0.016 1.378 3.200", "O -0.556 -3.098 1.881", "O -2.028 -0.864 0.965", "O 1.812 -1.636 1.481", "H -0.413 4.121 0.868", "H 1.921 3.797 1.314", "H 1.203 4.526 -0.858", "H 1.973 1.046 -1.097", "H -0.569 2.395 -3.236", "H -1.060 0.075 -2.873", "H -2.287 1.755 -1.685", "H -1.229 -2.451 -1.458", "H 0.578 -4.064 -1.471", "H 0.068 -2.801 -3.471", "H 1.271 -0.847 1.165", "H 0.106 1.008 2.274", "H -0.857 1.796 3.212", "H -1.164 -2.386 1.582", "H 0.332 -2.691 1.763", "H -2.324 -1.088 0.071", "H -1.165 -0.362 0.836", "H 2.300 -1.934 0.700", "H 1.075 -1.697 -1.569"]}, "run_times": ["search by a learned potential (OrbMol-v2) plus a model of solvation (28 atoms): 768 s on 32 vCPUs (Intel Xeon).", "convergence of saddles, with the descents to their ends, by B3LYP-D4 in C-PCM water, in PySCF, 4 runs (28 atoms): 749 to 1,707 s each on 8 vCPUs (AMD EPYC).", "relaxation of the lowest candidates by B3LYP-D4 in C-PCM water, in PySCF, 4 runs (28 atoms): 393 to 465 s each on 8 vCPUs (AMD EPYC).", "vibrations by B3LYP-D4 in C-PCM water, in PySCF, 8 runs (14 to 28 atoms): 98 to 1,154 s each on 16 vCPUs (AMD EPYC, Intel Xeon).", "def2-TZVPD single points in PySCF, in four functionals in SMD water, and in ωB97M-V also in C-PCM and a vacuum, 14 runs (3 to 28 atoms): 18 to 1,032 s each on 4 vCPUs (AMD EPYC, Intel Xeon).", "search by a learned potential (OrbMol-v2) plus a model of solvation, 3 runs (12 to 14 atoms): 17 to 384 s each on 16 vCPUs (AMD EPYC).", "relaxation of the lowest candidates by B3LYP-D4 in C-PCM water, in PySCF, 5 runs (3 to 14 atoms): 15 to 130 s each on 4 vCPUs (AMD EPYC).", "search by a learned potential (OrbMol-v2) plus a model of solvation, with no result as it stopped with an error: 64 s on 16 vCPUs (AMD EPYC).", "vibrations by B3LYP-D4 in C-PCM water, in PySCF, 4 runs (3 to 14 atoms): 7 to 258 s each on 4 vCPUs (AMD EPYC, Intel Xeon).", "search by a learned potential (OrbMol-v2) plus a model of solvation, 2 runs (3 to 5 atoms): 10 to 16 s each on 4 vCPUs (AMD EPYC)."]}